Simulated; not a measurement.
{"material": "amorphous SiO₂/largely crystalline HfO₂ with an oxide layer of 50% Ce and 50% Ti", "family": "dipole layers between amorphous silica and largely crystalline hafnia", "design": {"dopant": "Ti", "codopant": "Ce", "share": 50}, "added_cations_1e14_per_cm2": {"Ce": 3.63, "Ti": 3.63}, "method": "Learned potentials made this structure. NEP89 quenched the two films, and PET-MAD relaxed them, and then, with every mass set to 25 u, melted the middle of the stack at 5000 K, held it at 3200 K for 4.5 ps, cooled it to 1400 K in 9 ps and then to 100 K, and relaxed it. r²SCAN at 500 eV (PAW, Γ point, dipole correction) then relaxed it for up to 12 steps, towards 0.12 eV/Å. Atoms tagged 0 stayed where the potentials put them, and those tagged 2 moved as one body. The undoped stacks' and crystalline oxides' values were calculated beforehand in the DFT code, with the same PAW files. A threshold shift is the vacuum step of a blank, which is the same stack with a layer of HfO₂, less this stack's.", "check_against_measurements": "This method missed its check: for six elements, differences between mean shifts were 0.32 V off, where 0.25 was allowed and predicting no change gives 0.44. That supports a large change's direction, and not its size. The other quantities are unchecked. No measured shift was compared for Ce. Measured with Ti alone, in other stacks: about +0.25 V for 1 nm of its oxide (Maeng et al., Applied Physics Letters 96, 082905, 2010).", "limits": "There is no silicon channel, gate metal or fixed charge, and the layer was put at the interface by hand. The potentials have no explicit long-range electrostatics. PET-MAD's energies favour large dipoles more than r²SCAN's do, so it probably exaggerates differences between layers. The slab's free faces can set its gap. The melt's height is fixed by an assumed volume for each oxide, which the added thickness mostly repeats.", "note": "This is one small glass. Its step scatters from glass to glass by 0.6 to 1.2 V, depending on the layer, so only the mean of many is a prediction. A state's shares are as the DFT code divides it among the atoms, and another division would give other shares.", "zero_of_the_shifts": "The blank only adds HfO₂ to HfO₂, which should shift nothing, yet its vacuum step lies 0.26 ± 0.05 V from that of the stack with no layer, for an unknown cause. So the zero of these shifts is unsure by about that much, and those from the blank were mostly more negative than the measured ones.", "threshold_shift_of_all_cells_V": {"mean": -0.348, "standard_error": 0.055, "cells": 124, "mean_from_the_stack_with_no_layer": -0.085}, "r2SCAN": {"vacuum_step_hafnia_less_silica_eV": -1.597, "slab_gap_eV": 1.418, "highest_filled_state_shares": {"Si": 0.0, "O": 0.95, "Hf": 0.05, "Ce": 0.0, "Ti": 0.0}, "lowest_empty_state_shares": {"Si": 0.0, "O": 0.04, "Hf": 0.0, "Ce": 0.96, "Ti": 0.0}, "threshold_shift_V": 0.053, "largest_force_left_eV_per_angstrom": 0.099, "dopants": {"Ce": {"effective_coordination_number": 5.24, "oxygen_bond_angstrom": 2.259, "share_of_its_oxygens_on_Si": 0.41, "share_of_its_oxygens_on_Hf": 0.5}, "Ti": {"effective_coordination_number": 4.2, "oxygen_bond_angstrom": 1.854, "share_of_its_oxygens_on_Si": 0.44, "share_of_its_oxygens_on_Hf": 0.25}}, "Si_O_Si_bridges": 41, "oxygens_on_one_Si": 14, "O_O_bonds": 0}, "structure_from_the_learned_potentials": {"cell_angstrom": [10.5, 10.5, 29.0], "elements": "Si O Si Si Si O O O O Si O O Si O O O O O Si O O Si O O Si Si O Si O Si O O O O Si O O Si O Si O O O Si Si O Si Si Si O Si O O O Si O O O O O O O O Si O O O O O Si O O Hf O Hf O O O O O O Hf O O O Hf Hf O Hf O O Hf Hf Hf O O Hf O Hf O O Hf Hf Hf O Hf O O O Hf O O Hf Hf Hf O O O O O O Hf O O Hf O O O O O O O O O O Hf O O Hf Hf O O O O O Ce O Ti O O O O O O O Ti O O O O Ce O Ti O Ce Ce Ti O", "tags": "000010011100010000011100110110011101101110000110110000111001101111001000221212122212212122222111211121122122221122122121122111222221111112111111111111111111111111111111", "positions_angstrom": [[8.664, 9.329, 6.267], [10.185, 8.838, 6.206], [7.684, 6.596, 6.12], [7.259, 2.282, 8.546], [6.209, 5.73, 15.071], [2.057, 10.131, 6.188], [5.978, 1.662, 7.753], [4.247, 10.095, 13.176], [3.026, 8.746, 16.105], [2.758, 2.357, 9.182], [9.453, 3.037, 5.274], [3.985, 9.291, 7.664], [4.941, 5.082, 6.294], [0.172, 10.325, 10.091], [10.035, 4.465, 7.523], [1.264, 8.725, 8.252], [8.048, 9.364, 7.787], [1.68, 3.224, 8.32], [7.469, 8.053, 8.587], [2.039, 8.822, 10.8], [3.588, 7.28, 9.509], [0.433, 9.898, 13.791], [6.226, 5.941, 5.777], [8.746, 0.332, 5.657], [5.287, 4.437, 9.277], [2.845, 7.417, 10.956], [8.416, 2.32, 7.431], [8.343, 1.81, 11.443], [4.068, 3.301, 9.527], [5.539, 1.998, 6.207], [4.389, 0.881, 5.936], [1.805, 6.262, 11.334], [8.826, 10.063, 17.11], [7.694, 1.62, 9.95], [3.386, 0.126, 6.978], [2.03, 1.756, 10.539], [0.26, 4.925, 9.891], [2.026, 5.938, 6.141], [3.396, 6.869, 17.871], [4.72, 9.106, 11.988], [6.735, 3.752, 8.97], [6.88, 1.986, 5.284], [7.811, 8.13, 5.519], [4.512, 8.522, 8.965], [0.859, 4.606, 8.437], [9.954, 1.966, 11.228], [0.711, 0.987, 11.115], [1.22, 8.806, 6.631], [0.226, 6.192, 10.895], [3.895, 7.665, 12.167], [9.922, 4.499, 5.894], [8.8, 5.603, 5.498], [1.813, 5.718, 7.742], [5.887, 7.891, 8.446], [9.718, 9.594, 15.853], [8.001, 3.101, 12.361], [7.788, 7.796, 10.148], [4.932, 5.23, 7.897], [3.539, 5.602, 5.675], [10.403, 7.57, 10.077], [2.72, 2.851, 15.42], [0.9, 5.006, 5.377], [4.694, 9.446, 10.356], [0.794, 8.877, 9.769], [9.624, 6.043, 12.063], [4.854, 4.778, 15.376], [4.967, 3.49, 5.983], [1.839, 7.519, 5.888], [0.958, 0.357, 12.627], [8.409, 1.913, 5.86], [7.998, 6.759, 7.735], [3.024, 1.074, 8.221], [6.331, 5.284, 22.201], [7.443, 3.534, 21.91], [4.834, 0.1, 19.51], [10.164, 0.031, 21.713], [0.875, 3.451, 18.191], [7.774, 1.785, 23.724], [6.252, 8.637, 12.284], [4.965, 1.781, 23.676], [10.163, 3.527, 21.708], [3.667, 0.031, 23.299], [8.246, 7.797, 13.426], [2.195, 0.03, 21.907], [7.445, 0.036, 21.911], [2.263, 8.774, 18.131], [1.08, 1.781, 22.19], [6.086, 5.26, 20.003], [1.081, 8.781, 22.192], [2.523, 8.782, 23.722], [2.522, 1.784, 23.715], [8.919, 3.531, 23.297], [1.081, 5.28, 22.19], [9.85, 3.495, 19.524], [6.992, 5.27, 13.697], [0.978, 0.005, 18.134], [6.332, 8.785, 22.199], [0.865, 8.78, 20.066], [9.979, 7.06, 19.586], [6.073, 7.126, 18.125], [4.915, 0.034, 21.716], [4.681, 6.981, 19.554], [2.031, 5.307, 18.388], [8.918, 0.033, 23.299], [7.776, 5.282, 23.726], [2.109, 1.748, 18.491], [10.217, 1.782, 23.669], [4.966, 5.283, 23.675], [2.193, 7.031, 21.908], [6.329, 1.784, 22.2], [2.282, 5.282, 13.88], [3.386, 3.415, 17.948], [3.668, 7.03, 23.3], [3.665, 3.531, 23.299], [10.086, 0.001, 19.615], [10.162, 7.03, 21.709], [4.965, 8.781, 23.672], [6.169, 10.354, 17.904], [2.522, 5.281, 23.721], [0.82, 1.736, 20.099], [6.042, 1.796, 19.975], [8.921, 7.032, 23.3], [7.775, 8.788, 23.726], [3.488, 0.232, 17.85], [4.787, 3.503, 19.597], [3.555, 5.223, 19.781], [4.914, 7.032, 21.716], [10.217, 5.279, 23.665], [4.914, 3.531, 21.717], [2.194, 3.533, 21.904], [10.217, 8.776, 23.668], [0.798, 5.306, 20.035], [3.615, 8.8, 19.6], [6.112, 8.836, 20.053], [1.884, 5.26, 16.333], [7.353, 8.716, 18.376], [7.289, 5.507, 16.21], [7.443, 7.035, 21.916], [8.69, 3.76, 14.144], [7.387, 5.377, 18.262], [8.896, 1.602, 19.251], [8.807, 8.935, 19.747], [9.932, 5.402, 14.703], [3.524, 1.776, 19.89], [5.639, 5.402, 10.551], [4.53, 10.257, 15.43], [0.05, 3.055, 14.163], [9.808, 7.086, 14.069], [8.569, 3.712, 17.918], [8.825, 5.282, 19.809], [9.739, 7.985, 15.709], [5.24, 1.778, 16.009], [6.569, 9.945, 14.835], [5.364, 7.13, 14.94], [5.911, 3.684, 17.872], [4.272, 3.261, 16.263], [7.985, 2.524, 15.492], [0.925, 7.118, 18.161], [8.579, 7.079, 18.094], [0.66, 8.314, 13.467], [3.247, 6.673, 15.249], [7.876, 0.46, 12.231], [1.364, 4.126, 14.872], [9.274, 10.081, 14.251], [7.18, 6.471, 11.697], [7.412, 1.927, 17.404], [7.505, 9.588, 13.371], [0.746, 10.168, 15.411]]}, "structure_after_r2SCAN": {"cell_angstrom": [10.5, 10.5, 29.0], "elements": "Si O Si Si Si O O O O Si O O Si O O O O O Si O O Si O O Si Si O Si O Si O O O O Si O O Si O Si O O O Si Si O Si Si Si O Si O O O Si O O O O O O O O Si O O O O O Si O O Hf O Hf O O O O O O Hf O O O Hf Hf O Hf O O Hf Hf Hf O O Hf O Hf O O Hf Hf Hf O Hf O O O Hf O O Hf Hf Hf O O O O O O Hf O O Hf O O O O O O O O O O Hf O O Hf Hf O O O O O Ce O Ti O O O O O O O Ti O O O O Ce O Ti O Ce Ce Ti O", "tags": "000010011100010000011100110110011101101110000110110000111001101111001000221212122212212122222111211121122122221122122121122111222221111112111111111111111111111111111111", "positions_angstrom": [[8.664, 9.329, 6.267], [10.185, 8.838, 6.206], [7.684, 6.596, 6.12], [7.259, 2.282, 8.546], [6.341, 5.714, 14.789], [2.057, 10.131, 6.188], [5.978, 1.662, 7.753], [4.411, 10.101, 13.124], [3.171, 8.638, 15.738], [2.784, 2.374, 9.152], [9.453, 3.037, 5.274], [3.985, 9.291, 7.664], [4.941, 5.082, 6.294], [0.183, 10.337, 10.034], [10.035, 4.465, 7.523], [1.264, 8.725, 8.252], [8.048, 9.364, 7.787], [1.68, 3.224, 8.32], [7.469, 8.053, 8.587], [2.062, 8.838, 10.765], [3.611, 7.273, 9.506], [0.612, 9.837, 13.596], [6.226, 5.941, 5.777], [8.746, 0.332, 5.657], [5.292, 4.434, 9.262], [2.859, 7.437, 10.933], [8.416, 2.32, 7.431], [8.407, 1.788, 11.366], [4.094, 3.298, 9.505], [5.539, 1.998, 6.207], [4.389, 0.881, 5.936], [1.84, 6.266, 11.286], [9.03, 10.094, 16.889], [7.704, 1.581, 9.912], [3.386, 0.126, 6.978], [2.084, 1.787, 10.51], [0.265, 4.908, 9.887], [2.026, 5.938, 6.141], [3.594, 6.831, 17.523], [4.81, 9.083, 11.947], [6.751, 3.756, 8.985], [6.88, 1.986, 5.284], [7.811, 8.13, 5.519], [4.512, 8.522, 8.965], [0.859, 4.606, 8.437], [10.006, 1.985, 11.13], [0.761, 1.011, 11.018], [1.22, 8.806, 6.631], [0.268, 6.179, 10.867], [3.891, 7.69, 12.172], [9.922, 4.499, 5.894], [8.8, 5.603, 5.498], [1.813, 5.718, 7.742], [5.887, 7.891, 8.446], [9.919, 9.602, 15.643], [8.052, 3.083, 12.255], [7.861, 7.857, 10.124], [4.932, 5.23, 7.897], [3.539, 5.602, 5.675], [10.421, 7.572, 10.097], [2.864, 2.759, 15.105], [0.9, 5.006, 5.377], [4.718, 9.444, 10.34], [0.798, 8.882, 9.757], [9.683, 5.967, 12.032], [4.995, 4.767, 15.029], [4.967, 3.49, 5.983], [1.839, 7.519, 5.888], [1.096, 0.355, 12.485], [8.409, 1.913, 5.86], [7.998, 6.759, 7.735], [3.024, 1.074, 8.221], [6.586, 5.231, 21.766], [7.698, 3.481, 21.476], [5.03, 0.04, 19.112], [10.419, -0.022, 21.278], [1.083, 3.395, 17.738], [8.028, 1.732, 23.29], [6.323, 8.551, 12.194], [5.22, 1.728, 23.242], [10.418, 3.474, 21.274], [3.922, -0.022, 22.865], [8.363, 7.731, 13.302], [2.45, -0.023, 21.473], [7.699, -0.017, 21.476], [2.424, 8.682, 17.795], [1.334, 1.728, 21.755], [6.315, 5.211, 19.589], [1.336, 8.728, 21.758], [2.778, 8.729, 23.288], [2.777, 1.731, 23.281], [9.174, 3.478, 22.863], [1.336, 5.227, 21.756], [10.092, 3.447, 19.117], [7.079, 5.239, 13.402], [1.187, -0.044, 17.74], [6.587, 8.732, 21.764], [1.103, 8.724, 19.619], [10.192, 6.994, 19.176], [6.28, 7.066, 17.697], [5.17, -0.019, 21.282], [4.904, 6.926, 19.142], [2.272, 5.249, 17.987], [9.173, -0.02, 22.865], [8.03, 5.229, 23.292], [2.304, 1.704, 18.056], [10.472, 1.729, 23.234], [5.22, 5.23, 23.241], [2.448, 6.978, 21.474], [6.584, 1.731, 21.765], [2.479, 5.122, 13.5], [3.586, 3.392, 17.562], [3.922, 6.977, 22.866], [3.92, 3.478, 22.865], [10.276, -0.044, 19.195], [10.417, 6.977, 21.274], [5.22, 8.728, 23.238], [6.308, 10.244, 17.481], [2.777, 5.228, 23.287], [1.049, 1.697, 19.662], [6.28, 1.732, 19.498], [9.176, 6.979, 22.866], [8.03, 8.735, 23.292], [3.687, 0.166, 17.418], [4.998, 3.456, 19.184], [3.782, 5.162, 19.393], [5.169, 6.979, 21.281], [10.472, 5.226, 23.231], [5.169, 3.478, 21.282], [2.449, 3.48, 21.47], [10.472, 8.724, 23.234], [1.03, 5.235, 19.608], [3.841, 8.759, 19.203], [6.344, 8.777, 19.634], [2.133, 5.244, 15.931], [7.566, 8.649, 17.991], [7.517, 5.394, 15.814], [7.698, 6.982, 21.481], [8.828, 3.798, 13.973], [7.612, 5.31, 17.898], [9.105, 1.568, 18.9], [9.033, 8.861, 19.36], [10.158, 5.391, 14.578], [3.744, 1.716, 19.446], [5.618, 5.423, 10.518], [4.775, 10.168, 15.342], [0.161, 3.054, 13.862], [9.956, 7.056, 13.947], [8.78, 3.657, 17.548], [9.054, 5.225, 19.429], [9.927, 7.994, 15.56], [5.418, 1.742, 15.685], [6.828, 9.866, 14.736], [5.544, 7.131, 14.692], [6.117, 3.654, 17.474], [4.437, 3.221, 15.882], [8.187, 2.432, 15.206], [1.121, 7.036, 17.741], [8.77, 7.01, 17.717], [0.836, 8.245, 13.301], [3.373, 6.656, 14.769], [7.984, 0.414, 12.126], [1.54, 4.044, 14.548], [9.461, 10.013, 14.042], [7.272, 6.421, 11.553], [7.587, 1.866, 17.112], [7.651, 9.506, 13.22], [0.938, 10.156, 15.19]]}, "run_times": ["melt and quench of 2 cells with the learned potential PET-MAD, 64 runs (168 atoms): 2,435 to 5,540 s each on 4 vCPUs (AMD EPYC, Intel Xeon).", "r²SCAN relaxation, 128 runs (168 atoms): 388 to 6,854 s each on 16 vCPUs (AMD EPYC, Intel Xeon).", "HSE06 single point, 3 runs (168 atoms): 588 to 840 s each on 16 vCPUs (AMD EPYC)."]}